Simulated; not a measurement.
{"formula": "CaLa2N", "space_group": "R-3m", "property": "Bader charges", "method": {"name": "r²SCAN+rVV10, with Bader's analysis of the density", "program": "our DFT code", "known_error": "In our tests on over 100 crystals, our DFT code's and VASP's mean charges of an element differed by 0.01 e in the median, and by about 0.3 e at most, in perchlorates, where our DFT code's match a calculation with all the electrons."}, "notes": ["A Bader charge is not an oxidation state: in a salt it's usually smaller, and in an alloy it also counts how the atoms share the space.", "Our own script averages the atoms' charges, and gives any maximum of the density on a bond between two like atoms of a non-metal or metalloid to those atoms.", "Electrons between the atoms, as in an electride, count as an atom's unless the density has a maximum there.", "The remaining notes are on the crystal's structure and ground state.", "r²SCAN+rVV10 can give a metal moments that are too large, or that the real one lacks, and can choose the wrong order."], "caution": "Some of these results are doubtful; see the notes after them.", "values": {"mean_charges_e": {"Ca": null, "La": 0.88, "N": -1.83}, "mean_basin_volumes_Å3": {"Ca": 31.5, "La": 32.7, "N": 15.8}, "electrons_outside_the_atoms_per_formula_unit": null}, "structure": {"cell": {"a": 3.782, "c": 29.115}, "sites": [["Ca", "3a", 0, 0, 0], ["La", "6c", 0, 0, 0.2146], ["N", "3b", 0, 0, 0.5]], "relaxed_in": "r²SCAN+rVV10", "starting_structure": "a calculated one from the Alexandria database"}, "ground_state": {"method": "r²SCAN+rVV10", "program": "our DFT code", "energy_above_hull_meV_per_atom": 46, "magnetic_order": "antiferromagnetic"}, "notes_on_the_results": {"notes": ["The density has maxima away from the nuclei, whose 0.42 electrons per formula unit belong to no atom.", "Some are so faint that a small change of the density could remove them. Ca has +0.49 e with them and about +0.07 without, so its charge is not settled.", "The basins leave out 6% of the cell, where the density is under 0.001 electrons per bohr³ or belongs to no atom.", "The remaining notes are on the crystal's structure and ground state.", "Another structure of this formula, one from Alexandria in space group P-3m1, lies 6 meV per atom below the crystal."]}, "run_times": {"this_property": ["Our DFT code, r²SCAN+rVV10 single point with Bader charges, 2 runs (8 atoms, 1,323 k-points, spin-polarised): 2.4 to 4.0 min each on 16 vCPUs (Intel Xeon)."]}}